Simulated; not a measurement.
{"formula": "Cs2AgAuH6", "space_group": "I4/mmm", "property": "effective masses", "method": {"name": "r²SCAN without spin–orbit coupling or phonons, as the bare bands' conductivity masses, averaged over each edge's carriers at 300 K", "program": "The DFT code and BoltzTraP2 26.3.1", "known_error": "In our tests against HSE06 with spin–orbit coupling, r²SCAN's mean masses were 8% off for the electrons of 12 semiconductors and 13% off for the holes of nine, which were mostly too light."}, "notes": ["A carrier's mass is the harmonic mean over directions.", "The distance to the next band is the least at one k-point, among the states within 0.1 eV of the edge.", "Coordinates of k are in the reciprocal axes of the conventional cell.", "The remaining notes are on the crystal's structure and ground state.", "The gap in r²SCAN is typically 20 to 30% too narrow, by our tests."], "structure": {"cell": {"a": 6.289, "c": 9.523}, "sites": [["Cs", "4d", 0, 0.5, 0.25], ["Ag", "2a", 0, 0, 0], ["Au", "2b", 0, 0, 0.5], ["H", "4e", 0, 0, 0.1778], ["H", "8h", 0.3155, 0.3155, 0]], "relaxed_in": "r²SCAN", "starting_structure": "a calculated one, made by putting other elements into a structure from the Materials Project or the Crystallography Open Database and relaxing it with the learned potential PET-OMat"}, "values": {"electron_mass_mₑ": 0.54, "electron_masses_by_direction_mₑ": {"in the ab plane": 0.62, "along c": 0.43}, "electron_density_of_states_mass_mₑ": 2.7, "effective_density_of_conduction_states_at_300_K_per_cm3": 1.1e+20, "conduction_bottom_at": "near k = (0.29, 0.29, 0.48)", "distance_to_the_next_conduction_band_eV": 1.12, "hole_mass_mₑ": 0.67, "hole_masses_by_direction_mₑ": {"in the ab plane": 0.51, "along c": 1.8}, "hole_density_of_states_mass_mₑ": 1.9, "effective_density_of_valence_states_at_300_K_per_cm3": 6.4e+19, "valence_top_at": "near k = (0.4, 0, 0)", "distance_to_the_next_valence_band_eV": 1.0}, "ground_state": {"method": "r²SCAN", "program": "dft", "energy_above_hull_meV_per_atom": 6, "magnetic_order": "none"}, "run_times": {"this_property": ["r²SCAN single point with band energies, 2 runs (10 atoms, 75 k-points): 5 s (bands at 2 k-points) and 7 s (bands at 40 k-points) on 4 vCPUs (AMD EPYC).", "r²SCAN single point with band energies, 5 runs (10 atoms, 75 k-points): from 7 s (bands at 254 k-points) to 10 s (bands at 320 k-points) on 16 vCPUs (AMD EPYC), summing to 41 s.", "BoltzTraP2, band interpolation and Boltzmann transport (10 atoms, 2 bands, 728 irreducible k-points): 21 s on 4 vCPUs (AMD EPYC).", "Together these used 13 vCPU-minutes."]}}